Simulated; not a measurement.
{"formula": "CuScSn2Se5", "space_group": "Cmc2_1", "property": "plasma frequency and Fermi velocity", "method": {"name": "r²SCAN+rVV10", "program": "The DFT code and BoltzTraP2 26.3.1", "known_error": "In our tests on 28 metals, its plasma frequencies missed the measured ones by 13% in the median and were mostly too high, most of all in the magnets Fe and FeSn, at 1.7 and 2.6 times the measured."}, "notes": ["BoltzTraP2 interpolated the bands from 605 irreducible k-points. The sums over the Fermi surface are at 300 K, without spin–orbit coupling. The plasma frequency is Drude's, unscreened. All electrons are taken to have one mean free path λ, which isn't calculated. Correlations that make electrons heavier are left out."], "caution": "The crystal's structure or ground state is in some doubt; see the notes after the results.", "structure": {"cell": {"a": 3.847, "b": 18.144, "c": 12.589}, "sites": [["Cu", "4a", 0, 0.0729, 0], ["Sc", "4a", 0, 0.3014, 0.436], ["Sn", "4a", 0, 0.3583, 0.7876], ["Sn", "4a", 0, 0.407, 0.1867], ["Se", "4a", 0, 0.0114, 0.1647], ["Se", "4a", 0, 0.152, 0.4397], ["Se", "4a", 0, 0.2068, 0.7805], ["Se", "4a", 0, 0.192, 0.0814], ["Se", "4a", 0, 0.4514, 0.3962]], "relaxed_in": "r²SCAN+rVV10", "starting_structure": "a calculated one from the Alexandria database"}, "values": {"plasma_frequency_eV": 2.16, "rms_fermi_velocity_1e5_m_per_s": 2.99, "resistivity_times_mean_free_path_1e-16_ohm_m2": 34.1, "lowest_plasma_frequency_eV": 1.16, "highest_plasma_frequency_eV": 3.32, "resistivity_times_mean_free_path_along_best_axis_1e-16_ohm_m2": 15.5, "resistivity_times_mean_free_path_along_worst_axis_1e-16_ohm_m2": 90.0}, "ground_state": {"method": "r²SCAN+rVV10", "program": "dft", "energy_above_hull_meV_per_atom": 117, "magnetic_order": "none"}, "notes_on_the_results": {"notes": ["The plasma frequency is 3.32 eV along a, 1.27 along c and 1.16 along b, with a root mean square of 2.16. On their own k-mesh, these sums have 0.48 states per eV and atom at the Fermi level.", "The resistivity times λ is 15.5 × 10⁻¹⁶ Ω m² along a, 81.1 along c and 90.0 along b, with a harmonic mean of 34.1.", "The remaining notes are on the crystal's structure and ground state.", "The crystal's relaxation moved far from the starting structure."]}, "run_times": {"this_property": ["r²SCAN+rVV10 single point with band energies, 7 runs (18 atoms, 120 k-points): from 22 s (bands at 48 k-points) to 3.9 min (bands at 320 k-points) on 16 vCPUs, summing to 11 min.", "BoltzTraP2, band interpolation and Boltzmann transport, 4 runs (18 atoms, 8 bands): from 2 s (48 irreducible k-points) to 3 s (605 irreducible k-points) on 4 vCPUs (AMD EPYC), summing to 9 s.", "Together these used 3.0 vCPU-hours."]}}